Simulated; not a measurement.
{"formula": "RbAcCr2O8", "space_group": "P-3m1", "property": "effective masses", "method": {"name": "r²SCAN without spin–orbit coupling or phonons, as the bare bands' conductivity masses, averaged over each edge's carriers at 300 K", "program": "The DFT code and BoltzTraP2 26.3.1"}, "notes": ["A carrier's mass is the harmonic mean over directions.", "The distance to the next band is the least at one k-point, among the states within 0.1 eV of the edge.", "Spin–orbit coupling on its heavy atoms can change the masses markedly.", "The remaining notes are on the crystal's structure and ground state.", "In a chromate or an alkali metal's vanadate, the gap in r²SCAN can be too wide, as four were by 15 to 23% in our tests."], "caution": "Some of these results are doubtful; see the notes after them.", "values": {"electron_mass_mₑ": 3.3, "electron_masses_by_direction_mₑ": {"in the ab plane": 2.5, "along c": 11}, "electron_density_of_states_mass_mₑ": 5.1, "effective_density_of_conduction_states_at_300_K_per_cm3": 2.9e+20, "conduction_bottom_at": "Γ", "distance_to_the_next_conduction_band_eV": 0.0, "hole_mass_mₑ": 4.5, "hole_masses_by_direction_mₑ": {"in the ab plane": 3.2, "along c": 18}, "hole_density_of_states_mass_mₑ": 16, "effective_density_of_valence_states_at_300_K_per_cm3": 1.6e+21, "valence_top_at": "Γ", "distance_to_the_next_valence_band_eV": 0.0}, "structure": {"cell": {"a": 5.917, "c": 8.115}, "sites": [["Rb", "1a", 0, 0, 0], ["Cr", "2d", "1/3", "2/3", 0.2297], ["Ac", "1b", 0, 0, 0.5], ["O", "2d", "1/3", "2/3", 0.0334], ["O", "6i", 0.1811, 0.8189, 0.2982]], "relaxed_in": "r²SCAN", "starting_structure": "a calculated one from the Alexandria database"}, "ground_state": {"method": "r²SCAN", "program": "dft", "energy_above_hull_meV_per_atom": 20, "magnetic_order": "none"}, "notes_on_the_results": {"notes": ["Two bands meet at the conduction bottom, to within 5 meV.", "Three bands meet at the valence top, to within 5 meV."], "on_the_method": {"known_error": "We have no test on bands as narrow as its electrons' and holes', whose masses depend strongly on the functional, and whose real carriers often hop as small polarons."}}, "run_times": {"this_property": ["r²SCAN single point with band energies, 2 runs (12 atoms, 36 k-points): 15 s (bands at 1 k-point) and 19 s (bands at 31 k-points) on 4 vCPUs (Intel Xeon).", "r²SCAN single point with band energies, 4 runs (12 atoms, 36 k-points): from 11 s (bands at 192 k-points) to 15 s (bands at 320 k-points) on 16 vCPUs (AMD EPYC), summing to 55 s.", "BoltzTraP2, band interpolation and Boltzmann transport (12 atoms, 10 bands, 450 irreducible k-points): 8 s on 4 vCPUs (AMD EPYC).", "Together these used 17 vCPU-minutes."]}}